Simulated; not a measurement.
{"material": "amorphous B₂O₃ on GaN", "family": "amorphous insulators on GaN and silicon carbide", "design": {"channel": "GaN", "host": "B", "guest": null, "share": 0.2, "nitrogen": 0}, "what": "one periodic stack of amorphous B₂O₃ and GaN(0001), with two interfaces", "formula": "Ga120B56H18N120O93", "method": "Quenched from the melt with the learned potential PET-MAD, and partly relaxed in r²SCAN with the channel's inner planes held. The barriers use this stack's line-up, HSE06 edges for the channel, and dielectric-dependent PBE0 edges for the vibrating glass. The channel is two mirrored halves, whose backs are capped with hydrogen and face each other across a gap.", "check_against_measurements": {"summary": "Barriers for holes were compared with 18 photoemission values from three groups, mostly of simple oxides on GaN. A change of insulator within one group's values was 0.63 eV off, against 1.03 eV for predicting no change, but among the metal oxides alone it was hardly better than predicting no change. Barriers for electrons failed the same check (1.6 eV off, no better than no change), and oxynitrides, the interface's own dipole and the other properties are unchecked.", "properties": {"barrier for holes": {"bar": "missed, with an error in a change of 0.63 eV, where 0.5 was allowed and predicting no change gives 1.03", "least_change_taken_as_resolved": "0.65 eV"}}, "failed": {"barrier for electrons": "an error in a change of 1.63 eV, against a bar of 0.50 and 1.60 for predicting no change"}}, "known_limit": "Against 12 measured cases on GaN and SiC, ten of this method's conduction edges were within about 0.8 eV, as often high as low. MgO's was about 3 eV too low, and that of an oxide of Al and Ti 1.5 eV too high. So a change in the barrier for electrons between insulators was no better than predicting none.", "caveats": ["By our own rule, a cell is partly crystallised if its cations' strongest Bragg peak is over half a perfect crystal's. Glassy ones have 0.15 to 0.4 of it, and some lie between.", "The hybrid's gaps of these glasses can miss those of real films by about 2 eV either way. Silica's is 9.9 eV against a measured 8.9 (Afanas'ev and Stesmans, 2000), and MgO's barriers on GaN are 2.3 eV for holes and 0.1 for electrons, against a measured 1.2 and 2.8 (Supardan and colleagues, 2019)."], "quench_ps": 13.8, "partly_crystallised": false, "strongest_bragg_peak_of_the_cations": 0.157, "barriers_ev": {"electrons": 5.435, "holes": 1.794}, "r2scan_gap_at_one_k_point_ev": 0.168, "largest_force_left_ev_angstrom": 0.482, "structure_from_learned_potential": {"lattice_angstrom": [[9.567, 5.524, 0.0], [-9.567, 5.524, 0.0], [0.0, 0.0, 48.809]], "sites_fractional": [["Ga", 0.9911, 0.4908, 0.5765], ["Ga", 0.1719, 0.8322, 0.5732], ["Ga", 0.9851, 0.9944, 0.5771], ["Ga", 0.1677, 0.3347, 0.5741], ["Ga", 0.3328, 0.6697, 0.5734], ["Ga", 0.3196, 0.1525, 0.574], ["Ga", 0.4939, 0.4898, 0.5746], ["Ga", 0.656, 0.826, 0.5743], ["Ga", 0.5062, 0.0061, 0.5741], ["Ga", 0.6605, 0.3286, 0.5773], ["Ga", 0.8385, 0.6826, 0.5753], ["Ga", 0.8467, 0.1658, 0.5758], ["N", 0.1602, 0.6589, 0.5621], ["N", 0.3376, 0.998, 0.5604], ["N", 0.1575, 0.1621, 0.5622], ["N", 0.3368, 0.5041, 0.5615], ["N", 0.4967, 0.8365, 0.5607], ["N", 0.4932, 0.3228, 0.5622], ["N", 0.6618, 0.6595, 0.5628], ["N", 0.8214, 0.9894, 0.5606], ["N", 0.6789, 0.1737, 0.5633], ["N", 0.8267, 0.5035, 0.565], ["N", 0.009, 0.8375, 0.5608], ["N", 0.0028, 0.3332, 0.5609], ["Ga", 0.1654, 0.6653, 0.5218], ["Ga", 0.334, 0.9997, 0.521], ["Ga", 0.1646, 0.1654, 0.5221], ["Ga", 0.3339, 0.5006, 0.5214], ["Ga", 0.5001, 0.8343, 0.5212], ["Ga", 0.4995, 0.3317, 0.5219], ["Ga", 0.6662, 0.6658, 0.522], ["Ga", 0.8323, 0.9988, 0.5215], ["Ga", 0.6694, 0.1682, 0.5224], ["Ga", 0.8324, 0.5007, 0.5229], ["Ga", 0.0015, 0.8346, 0.5214], ["Ga", 0.0002, 0.3331, 0.5215], ["N", 0.0, 0.5, 0.5085], ["N", 0.1667, 0.8333, 0.5085], ["N", 0.0, 0.0, 0.5085], ["N", 0.1667, 0.3333, 0.5085], ["N", 0.3333, 0.6667, 0.5085], ["N", 0.3333, 0.1667, 0.5085], ["N", 0.5, 0.5, 0.5085], ["N", 0.6667, 0.8333, 0.5085], ["N", 0.5, 0.0, 0.5085], ["N", 0.6667, 0.3333, 0.5085], ["N", 0.8333, 0.6667, 0.5085], ["N", 0.8333, 0.1667, 0.5085], ["Ga", 0.0, 0.5, 0.4684], ["Ga", 0.1667, 0.8333, 0.4684], ["Ga", 0.0, 0.0, 0.4684], ["Ga", 0.1667, 0.3333, 0.4684], ["Ga", 0.3333, 0.6667, 0.4684], ["Ga", 0.3333, 0.1667, 0.4684], ["Ga", 0.5, 0.5, 0.4684], ["Ga", 0.6667, 0.8333, 0.4684], ["Ga", 0.5, 0.0, 0.4684], ["Ga", 0.6667, 0.3333, 0.4684], ["Ga", 0.8333, 0.6667, 0.4684], ["Ga", 0.8333, 0.1667, 0.4684], ["N", 0.1667, 0.6667, 0.4553], ["N", 0.3333, 1.0, 0.4553], ["N", 0.1667, 0.1667, 0.4553], ["N", 0.3333, 0.5, 0.4553], ["N", 0.5, 0.8333, 0.4553], ["N", 0.5, 0.3333, 0.4553], ["N", 0.6667, 0.6667, 0.4553], ["N", 0.8333, 1.0, 0.4553], ["N", 0.6667, 0.1667, 0.4553], ["N", 0.8333, 0.5, 0.4553], ["N", 0.0, 0.8333, 0.4553], ["N", 1.0, 0.3333, 0.4553], ["Ga", 0.1667, 0.6667, 0.4152], ["Ga", 0.3333, 1.0, 0.4152], ["Ga", 0.1667, 0.1667, 0.4152], ["Ga", 0.3333, 0.5, 0.4152], ["Ga", 0.5, 0.8333, 0.4152], ["Ga", 0.5, 0.3333, 0.4152], ["Ga", 0.6667, 0.6667, 0.4152], ["Ga", 0.8333, 1.0, 0.4152], ["Ga", 0.6667, 0.1667, 0.4152], ["Ga", 0.8333, 0.5, 0.4152], ["Ga", 0.0, 0.8333, 0.4152], ["Ga", 1.0, 0.3333, 0.4152], ["N", 0.0, 0.5, 0.4021], ["N", 0.1667, 0.8333, 0.4021], ["N", 0.0, 0.0, 0.4021], ["N", 0.1667, 0.3333, 0.4021], ["N", 0.3333, 0.6667, 0.4021], ["N", 0.3333, 0.1667, 0.4021], ["N", 0.5, 0.5, 0.4021], ["N", 0.6667, 0.8333, 0.4021], ["N", 0.5, 0.0, 0.4021], ["N", 0.6667, 0.3333, 0.4021], ["N", 0.8333, 0.6667, 0.4021], ["N", 0.8333, 0.1667, 0.4021], ["Ga", 0.0, 0.5, 0.362], ["Ga", 0.1667, 0.8333, 0.362], ["Ga", 0.0, 0.0, 0.362], ["Ga", 0.1667, 0.3333, 0.362], ["Ga", 0.3333, 0.6667, 0.362], ["Ga", 0.3333, 0.1667, 0.362], ["Ga", 0.5, 0.5, 0.362], ["Ga", 0.6667, 0.8333, 0.362], ["Ga", 0.5, 0.0, 0.362], ["Ga", 0.6667, 0.3333, 0.362], ["Ga", 0.8333, 0.6667, 0.362], ["Ga", 0.8333, 0.1667, 0.362], ["N", 0.1667, 0.6667, 0.3489], ["N", 0.3333, 1.0, 0.3489], ["N", 0.1667, 0.1667, 0.3489], ["N", 0.3333, 0.5, 0.3489], ["N", 0.5, 0.8333, 0.3489], ["N", 0.5, 0.3333, 0.3489], ["N", 0.6667, 0.6667, 0.3489], ["N", 0.8333, 1.0, 0.3489], ["N", 0.6667, 0.1667, 0.3489], ["N", 0.8333, 0.5, 0.3489], ["N", 0.0, 0.8333, 0.3489], ["N", 1.0, 0.3333, 0.3489], ["H", 0.3333, 1.0, 0.328], ["H", 0.1667, 0.1667, 0.328], ["H", 0.3333, 0.5, 0.328], ["H", 0.5, 0.8333, 0.328], ["H", 0.6667, 0.6667, 0.328], ["H", 0.6667, 0.1667, 0.328], ["H", 0.8333, 0.5, 0.328], ["H", 0.0, 0.8333, 0.328], ["H", 1.0, 0.3333, 0.328], ["Ga", 0.989, 0.4893, 0.0007], ["Ga", 0.1716, 0.8311, 0.0066], ["Ga", 0.0009, 0.0011, 0.0004], ["Ga", 0.1634, 0.3302, 0.0007], ["Ga", 0.3308, 0.6691, 0.0], ["Ga", 0.3308, 0.161, 0.9988], ["Ga", 0.5019, 0.4996, 0.0005], ["Ga", 0.6611, 0.8323, 0.9999], ["Ga", 0.5066, 0.9955, 0.9994], ["Ga", 0.6604, 0.3309, 0.0007], ["Ga", 0.8401, 0.6721, 0.0013], ["Ga", 0.8297, 0.1683, 0.0043], ["N", 0.1562, 0.6563, 0.0137], ["N", 0.3398, 0.9979, 0.013], ["N", 0.1668, 0.1647, 0.0132], ["N", 0.3341, 0.5017, 0.0115], ["N", 0.4965, 0.8286, 0.015], ["N", 0.492, 0.3302, 0.0136], ["N", 0.6703, 0.668, 0.0122], ["N", 0.8315, 0.9997, 0.0123], ["N", 0.6651, 0.1697, 0.0139], ["N", 0.8273, 0.5005, 0.0131], ["N", 0.0049, 0.8355, 0.0141], ["N", 0.9992, 0.3297, 0.0148], ["Ga", 0.1656, 0.6639, 0.0541], ["Ga", 0.3363, 0.0018, 0.0536], ["Ga", 0.1673, 0.1666, 0.0531], ["Ga", 0.3338, 0.5007, 0.0528], ["Ga", 0.4996, 0.833, 0.0537], ["Ga", 0.4985, 0.3328, 0.0534], ["Ga", 0.6669, 0.6669, 0.0531], ["Ga", 0.8329, 0.9993, 0.0534], ["Ga", 0.6657, 0.167, 0.0539], ["Ga", 0.8324, 0.4999, 0.0534], ["Ga", 0.9997, 0.8336, 0.0544], ["Ga", 0.0007, 0.3332, 0.0544], ["N", 0.0, 0.5, 0.0663], ["N", 0.1667, 0.8333, 0.0663], ["N", 0.0, 0.0, 0.0663], ["N", 0.1667, 0.3333, 0.0663], ["N", 0.3333, 0.6667, 0.0663], ["N", 0.3333, 0.1667, 0.0663], ["N", 0.5, 0.5, 0.0663], ["N", 0.6667, 0.8333, 0.0663], ["N", 0.5, 0.0, 0.0663], ["N", 0.6667, 0.3333, 0.0663], ["N", 0.8333, 0.6667, 0.0663], ["N", 0.8333, 0.1667, 0.0663], ["Ga", 0.0, 0.5, 0.1064], ["Ga", 0.1667, 0.8333, 0.1064], ["Ga", 0.0, 0.0, 0.1064], ["Ga", 0.1667, 0.3333, 0.1064], ["Ga", 0.3333, 0.6667, 0.1064], ["Ga", 0.3333, 0.1667, 0.1064], ["Ga", 0.5, 0.5, 0.1064], ["Ga", 0.6667, 0.8333, 0.1064], ["Ga", 0.5, 0.0, 0.1064], ["Ga", 0.6667, 0.3333, 0.1064], ["Ga", 0.8333, 0.6667, 0.1064], ["Ga", 0.8333, 0.1667, 0.1064], ["N", 0.1667, 0.6667, 0.1195], ["N", 0.3333, 1.0, 0.1195], ["N", 0.1667, 0.1667, 0.1195], ["N", 0.3333, 0.5, 0.1195], ["N", 0.5, 0.8333, 0.1195], ["N", 0.5, 0.3333, 0.1195], ["N", 0.6667, 0.6667, 0.1195], ["N", 0.8333, 1.0, 0.1195], ["N", 0.6667, 0.1667, 0.1195], ["N", 0.8333, 0.5, 0.1195], ["N", 0.0, 0.8333, 0.1195], ["N", 1.0, 0.3333, 0.1195], ["Ga", 0.1667, 0.6667, 0.1596], ["Ga", 0.3333, 1.0, 0.1596], ["Ga", 0.1667, 0.1667, 0.1596], ["Ga", 0.3333, 0.5, 0.1596], ["Ga", 0.5, 0.8333, 0.1596], ["Ga", 0.5, 0.3333, 0.1596], ["Ga", 0.6667, 0.6667, 0.1596], ["Ga", 0.8333, 1.0, 0.1596], ["Ga", 0.6667, 0.1667, 0.1596], ["Ga", 0.8333, 0.5, 0.1596], ["Ga", 0.0, 0.8333, 0.1596], ["Ga", 1.0, 0.3333, 0.1596], ["N", 0.0, 0.5, 0.1727], ["N", 0.1667, 0.8333, 0.1727], ["N", 0.0, 0.0, 0.1727], ["N", 0.1667, 0.3333, 0.1727], ["N", 0.3333, 0.6667, 0.1727], ["N", 0.3333, 0.1667, 0.1727], ["N", 0.5, 0.5, 0.1727], ["N", 0.6667, 0.8333, 0.1727], ["N", 0.5, 0.0, 0.1727], ["N", 0.6667, 0.3333, 0.1727], ["N", 0.8333, 0.6667, 0.1727], ["N", 0.8333, 0.1667, 0.1727], ["Ga", 0.0, 0.5, 0.2128], ["Ga", 0.1667, 0.8333, 0.2128], ["Ga", 0.0, 0.0, 0.2128], ["Ga", 0.1667, 0.3333, 0.2128], ["Ga", 0.3333, 0.6667, 0.2128], ["Ga", 0.3333, 0.1667, 0.2128], ["Ga", 0.5, 0.5, 0.2128], ["Ga", 0.6667, 0.8333, 0.2128], ["Ga", 0.5, 0.0, 0.2128], ["Ga", 0.6667, 0.3333, 0.2128], ["Ga", 0.8333, 0.6667, 0.2128], ["Ga", 0.8333, 0.1667, 0.2128], ["N", 0.1667, 0.6667, 0.226], ["N", 0.3333, 1.0, 0.226], ["N", 0.1667, 0.1667, 0.226], ["N", 0.3333, 0.5, 0.226], ["N", 0.5, 0.8333, 0.226], ["N", 0.5, 0.3333, 0.226], ["N", 0.6667, 0.6667, 0.226], ["N", 0.8333, 1.0, 0.226], ["N", 0.6667, 0.1667, 0.226], ["N", 0.8333, 0.5, 0.226], ["N", 0.0, 0.8333, 0.226], ["N", 1.0, 0.3333, 0.226], ["H", 0.3333, 1.0, 0.2469], ["H", 0.1667, 0.1667, 0.2469], ["H", 0.3333, 0.5, 0.2469], ["H", 0.5, 0.8333, 0.2469], ["H", 0.6667, 0.6667, 0.2469], ["H", 0.6667, 0.1667, 0.2469], ["H", 0.8333, 0.5, 0.2469], ["H", 0.0, 0.8333, 0.2469], ["H", 1.0, 0.3333, 0.2469], ["O", 0.9278, 0.1824, 0.6525], ["B", 0.9814, 0.3951, 0.7118], ["O", 0.8866, 0.8337, 0.6037], ["B", 0.9142, 0.6777, 0.8649], ["B", 0.6845, 0.608, 0.8413], ["O", 0.4984, 0.7814, 0.6522], ["B", 0.0115, 0.1166, 0.8031], ["B", 0.9303, 0.0961, 0.6331], ["O", 0.8833, 0.2176, 0.8484], ["O", 0.4867, 0.339, 0.6562], ["B", 0.8052, 0.6527, 0.9392], ["B", 0.2588, 0.3658, 0.9484], ["O", 0.6302, 0.8381, 0.7122], ["B", 0.2401, 0.6851, 0.9441], ["B", 0.0303, 0.3285, 0.9082], ["O", 0.0302, 0.4315, 0.6541], ["B", 0.4444, 0.5753, 0.7749], ["B", 0.3902, 0.7724, 0.6676], ["B", 0.6723, 0.719, 0.9086], ["O", 0.4842, 0.1084, 0.654], ["O", 0.082, 0.4314, 0.8421], ["O", 0.3436, 0.0592, 0.6938], ["O", 0.1094, 0.6053, 0.6197], ["B", 0.8843, 0.5945, 0.7603], ["O", 0.0225, 0.9903, 0.7527], ["B", 0.9836, 0.3054, 0.6662], ["B", 0.3916, 0.3641, 0.6684], ["O", 0.6895, 0.5827, 0.7256], ["O", 0.9013, 0.7169, 0.9614], ["B", 0.0183, 0.4707, 0.6284], ["B", 0.2361, 0.9711, 0.6238], ["O", 0.542, 0.6099, 0.9157], ["O", 0.7484, 0.9257, 0.7548], ["B", 0.7279, 0.6114, 0.6513], ["O", 0.6711, 0.2301, 0.7422], ["O", 0.5557, 0.5878, 0.8478], ["B", 0.9906, 0.8645, 0.9503], ["O", 0.2174, 0.846, 0.6124], ["O", 0.6746, 0.5207, 0.6297], ["B", 0.3113, 0.1648, 0.9394], ["B", 0.012, 0.2913, 0.8361], ["O", 0.7776, 0.818, 0.7967], ["B", 0.5464, 0.3884, 0.6303], ["B", 0.7645, 0.9313, 0.7843], ["B", 0.1248, 0.7245, 0.8318], ["O", 0.9144, 0.3504, 0.7366], ["O", 0.9865, 0.6507, 0.7404], ["O", 0.9185, 0.3923, 0.6097], ["O", 0.1973, 0.95, 0.7715], ["O", 0.0363, 0.5327, 0.7049], ["O", 0.2837, 0.754, 0.9199], ["O", 0.4287, 0.9845, 0.9035], ["B", 0.3545, 0.0487, 0.6664], ["O", 0.4327, 0.7731, 0.7421], ["O", 0.1068, 0.574, 0.9469], ["B", 0.3183, 0.0077, 0.9018], ["O", 0.4406, 0.4125, 0.6125], ["O", 0.3089, 0.3973, 0.6529], ["O", 0.1138, 0.2975, 0.8992], ["O", 0.1023, 0.9556, 0.7094], ["O", 0.3181, 0.2923, 0.9391], ["B", 0.6366, 0.0408, 0.8031], ["O", 0.0692, 0.2313, 0.8205], ["B", 0.4161, 0.8687, 0.9157], ["B", 0.3775, 0.299, 0.7203], ["O", 0.7824, 0.7434, 0.9259], ["B", 0.7484, 0.8861, 0.7292], ["O", 0.7033, 0.8118, 0.8891], ["O", 0.3669, 0.3509, 0.6957], ["O", 0.3487, 0.5117, 0.9463], ["O", 0.6541, 0.0851, 0.8299], ["O", 0.7723, 0.624, 0.8633], ["B", 0.2359, 0.7257, 0.6274], ["O", 0.7415, 0.5121, 0.9363], ["O", 0.3206, 0.7418, 0.967], ["O", 0.5506, 0.5055, 0.96], ["O", 0.1984, 0.9132, 0.8885], ["O", 0.8408, 0.7406, 0.6487], ["O", 0.9635, 0.7233, 0.8916], ["B", 0.9964, 0.9459, 0.7264], ["O", 0.3488, 0.5447, 0.7909], ["O", 0.1587, 0.819, 0.8114], ["O", 0.7273, 0.6031, 0.8156], ["O", 0.9093, 0.3975, 0.9683], ["O", 0.2035, 0.3746, 0.6107], ["O", 0.8725, 0.6023, 0.6971], ["B", 0.8812, 0.85, 0.6315], ["O", 0.3178, 0.8243, 0.7775], ["O", 0.6366, 0.9229, 0.796], ["O", 0.2704, 0.7524, 0.6552], ["O", 0.4795, 0.0029, 0.7466], ["B", 0.4669, 0.6395, 0.8512], ["O", 0.234, 0.9797, 0.6516], ["O", 0.9259, 0.9777, 0.643], ["O", 0.5259, 0.0401, 0.6114], ["O", 0.6023, 0.786, 0.6104], ["B", 0.7554, 0.1002, 0.8474], ["O", 0.0982, 0.0623, 0.7976], ["B", 0.2395, 0.0552, 0.71], ["O", 0.3272, 0.5506, 0.8506], ["O", 0.2865, 0.1661, 0.728], ["B", 0.4086, 0.8665, 0.7558], ["O", 0.7268, 0.004, 0.8679], ["O", 0.5928, 0.0073, 0.9668], ["B", 0.4948, 0.8025, 0.7162], ["B", 0.4823, 0.5485, 0.9393], ["B", 0.314, 0.3931, 0.6249], ["B", 0.0769, 0.8348, 0.9021], ["O", 0.5213, 0.7789, 0.8584], ["B", 0.4911, 0.7691, 0.6244], ["B", 0.5884, 0.1173, 0.7582], ["O", 0.9853, 0.3, 0.6945], ["B", 0.6464, 0.8645, 0.8705], ["B", 0.5789, 0.8936, 0.9523], ["O", 0.8024, 0.4515, 0.7631], ["O", 0.669, 0.5776, 0.6772], ["B", 0.7445, 0.5912, 0.7], ["B", 0.7975, 0.3448, 0.7476], ["O", 0.3034, 0.0992, 0.9635], ["O", 0.9983, 0.6853, 0.8446], ["O", 0.8716, 0.6861, 0.7765], ["O", 0.6209, 0.8061, 0.9636], ["B", 0.5259, 0.1395, 0.6272], ["O", 0.0726, 0.8723, 0.9294], ["O", 0.9931, 0.9692, 0.9638], ["B", 0.2081, 0.5511, 0.843], ["O", 0.5548, 0.6057, 0.7596], ["B", 0.1061, 0.0003, 0.7742], ["O", 0.6165, 0.1258, 0.7855], ["O", 0.4027, 0.7832, 0.6953], ["O", 0.604, 0.3191, 0.9649], ["O", 0.8643, 0.8925, 0.7162], ["B", 0.2271, 0.8654, 0.7868], ["O", 0.3265, 0.1198, 0.9146], ["O", 0.251, 0.0797, 0.6087], ["O", 0.1416, 0.3175, 0.9637], ["O", 0.4681, 0.3865, 0.7395], ["B", 0.6292, 0.4353, 0.9526], ["B", 0.9899, 0.4449, 0.9455], ["B", 0.5687, 0.5227, 0.74], ["O", 0.5304, 0.8678, 0.926], ["B", 0.9689, 0.5999, 0.7144], ["O", 0.3572, 0.7231, 0.6119], ["O", 0.2107, 0.6763, 0.8399], ["O", 0.8799, 0.066, 0.7943], ["B", 0.7891, 0.7041, 0.7955], ["O", 0.5737, 0.2788, 0.6162], ["O", 0.9497, 0.3624, 0.9222], ["O", 0.9344, 0.1175, 0.6053]]}, "structure_after_r2scan": {"lattice_angstrom": [[9.567, 5.524, 0.0], [-9.567, 5.524, 0.0], [0.0, 0.0, 48.809]], "sites_fractional": [["Ga", 0.993, 0.4941, 0.5763], ["Ga", 0.1735, 0.8351, 0.5741], ["Ga", 0.9877, 0.9975, 0.5768], ["Ga", 0.1682, 0.3369, 0.5745], ["Ga", 0.3349, 0.6725, 0.5742], ["Ga", 0.321, 0.1553, 0.5741], ["Ga", 0.4951, 0.4924, 0.5744], ["Ga", 0.6586, 0.8297, 0.5746], ["Ga", 0.5072, 0.0091, 0.5742], ["Ga", 0.6625, 0.332, 0.5773], ["Ga", 0.8397, 0.6859, 0.5753], ["Ga", 0.8468, 0.1686, 0.576], ["N", 0.1626, 0.6621, 0.5624], ["N", 0.3383, 0.9999, 0.5604], ["N", 0.1589, 0.165, 0.5621], ["N", 0.3379, 0.5069, 0.5616], ["N", 0.4982, 0.839, 0.5608], ["N", 0.4943, 0.3252, 0.562], ["N", 0.663, 0.6626, 0.5627], ["N", 0.8237, 0.9927, 0.5606], ["N", 0.6798, 0.1764, 0.5631], ["N", 0.8281, 0.5065, 0.5646], ["N", 0.0108, 0.8391, 0.5607], ["N", 0.0038, 0.3358, 0.5609], ["Ga", 0.1658, 0.6658, 0.5221], ["Ga", 0.3341, 0.9998, 0.5212], ["Ga", 0.1646, 0.1658, 0.5221], ["Ga", 0.3339, 0.5011, 0.5217], ["Ga", 0.5001, 0.8346, 0.5214], ["Ga", 0.4995, 0.3318, 0.522], ["Ga", 0.6663, 0.6662, 0.5221], ["Ga", 0.8323, 0.9992, 0.5216], ["Ga", 0.6696, 0.1686, 0.5225], ["Ga", 0.8324, 0.5011, 0.523], ["Ga", 0.002, 0.8347, 0.5215], ["Ga", 0.0004, 0.3334, 0.5217], ["N", 0.0, 0.5, 0.5085], ["N", 0.1667, 0.8333, 0.5085], ["N", 0.0, 0.0, 0.5085], ["N", 0.1667, 0.3333, 0.5085], ["N", 0.3333, 0.6667, 0.5085], ["N", 0.3333, 0.1667, 0.5085], ["N", 0.5, 0.5, 0.5085], ["N", 0.6667, 0.8333, 0.5085], ["N", 0.5, 0.0, 0.5085], ["N", 0.6667, 0.3333, 0.5085], ["N", 0.8333, 0.6667, 0.5085], ["N", 0.8333, 0.1667, 0.5085], ["Ga", 0.0, 0.5, 0.4684], ["Ga", 0.1667, 0.8333, 0.4684], ["Ga", 0.0, 0.0, 0.4684], ["Ga", 0.1667, 0.3333, 0.4684], ["Ga", 0.3333, 0.6667, 0.4684], ["Ga", 0.3333, 0.1667, 0.4684], ["Ga", 0.5, 0.5, 0.4684], ["Ga", 0.6667, 0.8333, 0.4684], ["Ga", 0.5, 0.0, 0.4684], ["Ga", 0.6667, 0.3333, 0.4684], ["Ga", 0.8333, 0.6667, 0.4684], ["Ga", 0.8333, 0.1667, 0.4684], ["N", 0.1667, 0.6667, 0.4553], ["N", 0.3333, 1.0, 0.4553], ["N", 0.1667, 0.1667, 0.4553], ["N", 0.3333, 0.5, 0.4553], ["N", 0.5, 0.8333, 0.4553], ["N", 0.5, 0.3333, 0.4553], ["N", 0.6667, 0.6667, 0.4553], ["N", 0.8333, 1.0, 0.4553], ["N", 0.6667, 0.1667, 0.4553], ["N", 0.8333, 0.5, 0.4553], ["N", 0.0, 0.8333, 0.4553], ["N", 1.0, 0.3333, 0.4553], ["Ga", 0.1667, 0.6667, 0.4152], ["Ga", 0.3333, 1.0, 0.4152], ["Ga", 0.1667, 0.1667, 0.4152], ["Ga", 0.3333, 0.5, 0.4152], ["Ga", 0.5, 0.8333, 0.4152], ["Ga", 0.5, 0.3333, 0.4152], ["Ga", 0.6667, 0.6667, 0.4152], ["Ga", 0.8333, 1.0, 0.4152], ["Ga", 0.6667, 0.1667, 0.4152], ["Ga", 0.8333, 0.5, 0.4152], ["Ga", 0.0, 0.8333, 0.4152], ["Ga", 1.0, 0.3333, 0.4152], ["N", 0.0, 0.5, 0.4021], ["N", 0.1667, 0.8333, 0.4021], ["N", 0.0, 0.0, 0.4021], ["N", 0.1667, 0.3333, 0.4021], ["N", 0.3333, 0.6667, 0.4021], ["N", 0.3333, 0.1667, 0.4021], ["N", 0.5, 0.5, 0.4021], ["N", 0.6667, 0.8333, 0.4021], ["N", 0.5, 0.0, 0.4021], ["N", 0.6667, 0.3333, 0.4021], ["N", 0.8333, 0.6667, 0.4021], ["N", 0.8333, 0.1667, 0.4021], ["Ga", 0.0, 0.5, 0.362], ["Ga", 0.1667, 0.8333, 0.362], ["Ga", 0.0, 0.0, 0.362], ["Ga", 0.1667, 0.3333, 0.362], ["Ga", 0.3333, 0.6667, 0.362], ["Ga", 0.3333, 0.1667, 0.362], ["Ga", 0.5, 0.5, 0.362], ["Ga", 0.6667, 0.8333, 0.362], ["Ga", 0.5, 0.0, 0.362], ["Ga", 0.6667, 0.3333, 0.362], ["Ga", 0.8333, 0.6667, 0.362], ["Ga", 0.8333, 0.1667, 0.362], ["N", 0.1667, 0.6667, 0.3489], ["N", 0.3333, 1.0, 0.3489], ["N", 0.1667, 0.1667, 0.3489], ["N", 0.3333, 0.5, 0.3489], ["N", 0.5, 0.8333, 0.3489], ["N", 0.5, 0.3333, 0.3489], ["N", 0.6667, 0.6667, 0.3489], ["N", 0.8333, 1.0, 0.3489], ["N", 0.6667, 0.1667, 0.3489], ["N", 0.8333, 0.5, 0.3489], ["N", 0.0, 0.8333, 0.3489], ["N", 1.0, 0.3333, 0.3489], ["H", 0.3333, 1.0, 0.328], ["H", 0.1667, 0.1667, 0.328], ["H", 0.3333, 0.5, 0.328], ["H", 0.5, 0.8333, 0.328], ["H", 0.6667, 0.6667, 0.328], ["H", 0.6667, 0.1667, 0.328], ["H", 0.8333, 0.5, 0.328], ["H", 0.0, 0.8333, 0.328], ["H", 1.0, 0.3333, 0.328], ["Ga", 0.9892, 0.489, 0.9988], ["Ga", 0.1734, 0.832, 0.0056], ["Ga", 0.0017, 0.003, 0.0004], ["Ga", 0.16, 0.3326, 0.9983], ["Ga", 0.3355, 0.6756, 0.9999], ["Ga", 0.3316, 0.1624, 0.9982], ["Ga", 0.4991, 0.4984, 0.9989], ["Ga", 0.6661, 0.8321, 0.9997], ["Ga", 0.5095, 0.9984, 0.9997], ["Ga", 0.6599, 0.3344, 0.0006], ["Ga", 0.8407, 0.6729, 0.0001], ["Ga", 0.8139, 0.1551, 0.0003], ["N", 0.1584, 0.6567, 0.013], ["N", 0.3403, 0.9983, 0.0133], ["N", 0.1681, 0.1691, 0.0122], ["N", 0.3341, 0.5043, 0.0109], ["N", 0.5039, 0.8331, 0.0149], ["N", 0.4918, 0.3322, 0.0132], ["N", 0.6695, 0.6658, 0.0117], ["N", 0.8331, 0.9986, 0.0128], ["N", 0.6624, 0.1739, 0.0148], ["N", 0.8303, 0.5026, 0.0125], ["N", 0.0057, 0.8358, 0.0135], ["N", 0.9887, 0.3235, 0.0125], ["Ga", 0.1653, 0.6636, 0.0536], ["Ga", 0.3364, 0.0018, 0.0535], ["Ga", 0.1676, 0.1678, 0.0524], ["Ga", 0.3337, 0.5005, 0.0521], ["Ga", 0.5008, 0.8338, 0.0538], ["Ga", 0.4985, 0.3331, 0.053], ["Ga", 0.6666, 0.6666, 0.0527], ["Ga", 0.8331, 0.0002, 0.0531], ["Ga", 0.6664, 0.1679, 0.0539], ["Ga", 0.8329, 0.5002, 0.0528], ["Ga", 0.9997, 0.8337, 0.0539], ["Ga", 0.9983, 0.3314, 0.0526], ["N", 0.0, 0.5, 0.0663], ["N", 0.1667, 0.8333, 0.0663], ["N", 0.0, 0.0, 0.0663], ["N", 0.1667, 0.3333, 0.0663], ["N", 0.3333, 0.6667, 0.0663], ["N", 0.3333, 0.1667, 0.0663], ["N", 0.5, 0.5, 0.0663], ["N", 0.6667, 0.8333, 0.0663], ["N", 0.5, 0.0, 0.0663], ["N", 0.6667, 0.3333, 0.0663], ["N", 0.8333, 0.6667, 0.0663], ["N", 0.8333, 0.1667, 0.0663], ["Ga", 0.0, 0.5, 0.1064], ["Ga", 0.1667, 0.8333, 0.1064], ["Ga", 0.0, 0.0, 0.1064], ["Ga", 0.1667, 0.3333, 0.1064], ["Ga", 0.3333, 0.6667, 0.1064], ["Ga", 0.3333, 0.1667, 0.1064], ["Ga", 0.5, 0.5, 0.1064], ["Ga", 0.6667, 0.8333, 0.1064], ["Ga", 0.5, 0.0, 0.1064], ["Ga", 0.6667, 0.3333, 0.1064], ["Ga", 0.8333, 0.6667, 0.1064], ["Ga", 0.8333, 0.1667, 0.1064], ["N", 0.1667, 0.6667, 0.1195], ["N", 0.3333, 1.0, 0.1195], ["N", 0.1667, 0.1667, 0.1195], ["N", 0.3333, 0.5, 0.1195], ["N", 0.5, 0.8333, 0.1195], ["N", 0.5, 0.3333, 0.1195], ["N", 0.6667, 0.6667, 0.1195], ["N", 0.8333, 1.0, 0.1195], ["N", 0.6667, 0.1667, 0.1195], ["N", 0.8333, 0.5, 0.1195], ["N", 0.0, 0.8333, 0.1195], ["N", 1.0, 0.3333, 0.1195], ["Ga", 0.1667, 0.6667, 0.1596], ["Ga", 0.3333, 1.0, 0.1596], ["Ga", 0.1667, 0.1667, 0.1596], ["Ga", 0.3333, 0.5, 0.1596], ["Ga", 0.5, 0.8333, 0.1596], ["Ga", 0.5, 0.3333, 0.1596], ["Ga", 0.6667, 0.6667, 0.1596], ["Ga", 0.8333, 1.0, 0.1596], ["Ga", 0.6667, 0.1667, 0.1596], ["Ga", 0.8333, 0.5, 0.1596], ["Ga", 0.0, 0.8333, 0.1596], ["Ga", 1.0, 0.3333, 0.1596], ["N", 0.0, 0.5, 0.1727], ["N", 0.1667, 0.8333, 0.1727], ["N", 0.0, 0.0, 0.1727], ["N", 0.1667, 0.3333, 0.1727], ["N", 0.3333, 0.6667, 0.1727], ["N", 0.3333, 0.1667, 0.1727], ["N", 0.5, 0.5, 0.1727], ["N", 0.6667, 0.8333, 0.1727], ["N", 0.5, 0.0, 0.1727], ["N", 0.6667, 0.3333, 0.1727], ["N", 0.8333, 0.6667, 0.1727], ["N", 0.8333, 0.1667, 0.1727], ["Ga", 0.0, 0.5, 0.2128], ["Ga", 0.1667, 0.8333, 0.2128], ["Ga", 0.0, 0.0, 0.2128], ["Ga", 0.1667, 0.3333, 0.2128], ["Ga", 0.3333, 0.6667, 0.2128], ["Ga", 0.3333, 0.1667, 0.2128], ["Ga", 0.5, 0.5, 0.2128], ["Ga", 0.6667, 0.8333, 0.2128], ["Ga", 0.5, 0.0, 0.2128], ["Ga", 0.6667, 0.3333, 0.2128], ["Ga", 0.8333, 0.6667, 0.2128], ["Ga", 0.8333, 0.1667, 0.2128], ["N", 0.1667, 0.6667, 0.226], ["N", 0.3333, 1.0, 0.226], ["N", 0.1667, 0.1667, 0.226], ["N", 0.3333, 0.5, 0.226], ["N", 0.5, 0.8333, 0.226], ["N", 0.5, 0.3333, 0.226], ["N", 0.6667, 0.6667, 0.226], ["N", 0.8333, 1.0, 0.226], ["N", 0.6667, 0.1667, 0.226], ["N", 0.8333, 0.5, 0.226], ["N", 0.0, 0.8333, 0.226], ["N", 1.0, 0.3333, 0.226], ["H", 0.3333, 1.0, 0.2469], ["H", 0.1667, 0.1667, 0.2469], ["H", 0.3333, 0.5, 0.2469], ["H", 0.5, 0.8333, 0.2469], ["H", 0.6667, 0.6667, 0.2469], ["H", 0.6667, 0.1667, 0.2469], ["H", 0.8333, 0.5, 0.2469], ["H", 0.0, 0.8333, 0.2469], ["H", 1.0, 0.3333, 0.2469], ["O", 0.9191, 0.1869, 0.6531], ["B", 0.9091, 0.3913, 0.7109], ["O", 0.8896, 0.8443, 0.6032], ["B", 0.9304, 0.667, 0.8669], ["B", 0.7071, 0.6142, 0.8426], ["O", 0.5092, 0.8012, 0.6525], ["B", 0.0248, 0.129, 0.8062], ["B", 0.9278, 0.1049, 0.6337], ["O", 0.9065, 0.1776, 0.8592], ["O", 0.4922, 0.3498, 0.6556], ["B", 0.8085, 0.6688, 0.936], ["B", 0.2479, 0.3779, 0.9447], ["O", 0.6464, 0.8744, 0.7142], ["B", 0.2811, 0.737, 0.9456], ["B", 0.1028, 0.3912, 0.9104], ["O", 0.0158, 0.4344, 0.6553], ["B", 0.4931, 0.6261, 0.7849], ["B", 0.4026, 0.7928, 0.6688], ["B", 0.6789, 0.7361, 0.9058], ["O", 0.4883, 0.1188, 0.6539], ["O", 0.095, 0.4062, 0.8577], ["O", 0.3511, 0.0873, 0.6937], ["O", 0.1183, 0.6087, 0.6207], ["B", 0.8621, 0.6367, 0.7578], ["O", 0.0402, 0.0086, 0.755], ["B", 0.9509, 0.3054, 0.6673], ["B", 0.4037, 0.3837, 0.6684], ["O", 0.6436, 0.6048, 0.7214], ["O", 0.8951, 0.7283, 0.9598], ["B", 0.0174, 0.4773, 0.6294], ["B", 0.2377, 0.9754, 0.6244], ["O", 0.5511, 0.6308, 0.9153], ["O", 0.7611, 0.9432, 0.7578], ["B", 0.7231, 0.6264, 0.6491], ["O", 0.5945, 0.2667, 0.7503], ["O", 0.5716, 0.5757, 0.8476], ["B", 0.9979, 0.8741, 0.9504], ["O", 0.2186, 0.8495, 0.6131], ["O", 0.6776, 0.5301, 0.6282], ["B", 0.3171, 0.1787, 0.943], ["B", 0.0271, 0.2743, 0.8459], ["O", 0.7624, 0.8398, 0.802], ["B", 0.5499, 0.3969, 0.6298], ["B", 0.7724, 0.9616, 0.7871], ["B", 0.1209, 0.682, 0.8327], ["O", 0.816, 0.344, 0.7323], ["O", 0.9565, 0.6832, 0.7366], ["O", 0.9209, 0.4028, 0.6096], ["O", 0.1838, 0.9341, 0.7766], ["O", 0.9889, 0.5317, 0.7061], ["O", 0.3316, 0.8032, 0.9215], ["O", 0.4524, 0.0399, 0.9083], ["B", 0.36, 0.0649, 0.6668], ["O", 0.4467, 0.8086, 0.7433], ["O", 0.1471, 0.6285, 0.9479], ["B", 0.3299, 0.0427, 0.9047], ["O", 0.4414, 0.4166, 0.6117], ["O", 0.32, 0.4158, 0.6526], ["O", 0.1916, 0.3534, 0.9144], ["O", 0.1118, 0.9768, 0.7105], ["O", 0.3045, 0.2899, 0.9516], ["B", 0.6631, 0.0971, 0.805], ["O", 0.0835, 0.2428, 0.8246], ["B", 0.4569, 0.9287, 0.9187], ["B", 0.3719, 0.3282, 0.7215], ["O", 0.796, 0.7621, 0.921], ["B", 0.7616, 0.9124, 0.7317], ["O", 0.6983, 0.8229, 0.8855], ["O", 0.387, 0.3781, 0.6956], ["O", 0.3601, 0.5271, 0.9457], ["O", 0.7341, 0.1658, 0.8286], ["O", 0.7906, 0.6229, 0.8649], ["B", 0.242, 0.7305, 0.6287], ["O", 0.7426, 0.5286, 0.9325], ["O", 0.3557, 0.7877, 0.9694], ["O", 0.5604, 0.519, 0.9591], ["O", 0.2197, 0.9384, 0.8906], ["O", 0.8467, 0.748, 0.6473], ["O", 0.9895, 0.7362, 0.8918], ["B", 0.0086, 0.9654, 0.7286], ["O", 0.4256, 0.6115, 0.8059], ["O", 0.1383, 0.7777, 0.8133], ["O", 0.7658, 0.6403, 0.8175], ["O", 0.9356, 0.4425, 0.9628], ["O", 0.2051, 0.3782, 0.6108], ["O", 0.8213, 0.5928, 0.696], ["B", 0.8871, 0.8616, 0.6313], ["O", 0.3137, 0.8185, 0.7802], ["O", 0.6537, 0.9782, 0.7958], ["O", 0.2788, 0.7624, 0.6562], ["O", 0.4627, 0.0234, 0.7535], ["B", 0.475, 0.6213, 0.8461], ["O", 0.2405, 0.99, 0.6519], ["O", 0.931, 0.9884, 0.6428], ["O", 0.5269, 0.0477, 0.6112], ["O", 0.6061, 0.7912, 0.6106], ["B", 0.7719, 0.1115, 0.8495], ["O", 0.1073, 0.0704, 0.8009], ["B", 0.2472, 0.0804, 0.7105], ["O", 0.3382, 0.526, 0.8539], ["O", 0.2886, 0.1925, 0.7279], ["B", 0.4092, 0.8845, 0.7595], ["O", 0.6728, 0.9958, 0.8633], ["O", 0.6563, 0.044, 0.9717], ["B", 0.5104, 0.8375, 0.7179], ["B", 0.4919, 0.5656, 0.9388], ["B", 0.3179, 0.4023, 0.6249], ["B", 0.0962, 0.8501, 0.903], ["O", 0.5221, 0.762, 0.8512], ["B", 0.4976, 0.7791, 0.6252], ["B", 0.5523, 0.1471, 0.7653], ["O", 0.9146, 0.2936, 0.6944], ["B", 0.6293, 0.8585, 0.8658], ["B", 0.6271, 0.9336, 0.9532], ["O", 0.7641, 0.4969, 0.7603], ["O", 0.646, 0.6061, 0.6727], ["B", 0.7043, 0.605, 0.6973], ["B", 0.7291, 0.3722, 0.7478], ["O", 0.331, 0.1013, 0.9634], ["O", 0.0061, 0.6378, 0.8497], ["O", 0.8652, 0.7343, 0.7748], ["O", 0.6469, 0.8283, 0.9622], ["B", 0.5296, 0.1476, 0.6273], ["O", 0.0844, 0.8806, 0.9304], ["O", 0.0052, 0.9823, 0.9635], ["B", 0.217, 0.5237, 0.8484], ["O", 0.5664, 0.6396, 0.7631], ["B", 0.1085, 0.0018, 0.7775], ["O", 0.6051, 0.1642, 0.7912], ["O", 0.4198, 0.8148, 0.6961], ["O", 0.6267, 0.3413, 0.9641], ["O", 0.8766, 0.9171, 0.7185], ["B", 0.2145, 0.8457, 0.7903], ["O", 0.3192, 0.1506, 0.9159], ["O", 0.2468, 0.0786, 0.6081], ["O", 0.1373, 0.3556, 0.9624], ["O", 0.4329, 0.4224, 0.7423], ["B", 0.6426, 0.4531, 0.9514], ["B", 0.0344, 0.4999, 0.9436], ["B", 0.5457, 0.5517, 0.7412], ["O", 0.5778, 0.9373, 0.9279], ["B", 0.9262, 0.6074, 0.7131], ["O", 0.3634, 0.7308, 0.6125], ["O", 0.2097, 0.6308, 0.836], ["O", 0.8992, 0.0888, 0.7958], ["B", 0.7957, 0.7407, 0.7977], ["O", 0.5765, 0.2861, 0.6158], ["O", 0.02, 0.4361, 0.9173], ["O", 0.9306, 0.1252, 0.6057]]}, "definitions": "The barrier for holes is the channel's valence edge less the insulator's, and that for electrons is the insulator's conduction edge less the channel's. By our own rule, the glass's valence edge passes over one filled level for every 20 anions, which in oxides usually puts it 0.2 to 0.7 eV under the highest, and with nitrogen can put it further. Its conduction edge passes over up to as many empty levels that are spread over fewer than ten atoms.", "run_times": ["r²SCAN and HSE06 on the channel's crystal (4 atoms): 11 s on 16 vCPUs (Intel Xeon).", "melt, quench and vibrations of the glass with PET-MAD, 6 runs (130 atoms): 1,594 to 1,760 s each on 4 vCPUs (Intel Xeon).", "r²SCAN relaxation of the glass in the DFT code, 6 runs (130 atoms): 505 to 1,236 s each on 16 vCPUs (AMD EPYC, Intel Xeon).", "levels of the glass in the DFT code, once with HSE06 and twice with dielectric-dependent PBE0, 6 runs (130 atoms): 222 to 370 s each on 16 vCPUs (AMD EPYC, Intel Xeon).", "melt and quench of the insulator on the channel with PET-MAD, 10 runs (317 atoms): 855 to 2,147 s each on 16 vCPUs (AMD EPYC, Intel Xeon).", "r²SCAN relaxation of the stack in the DFT code, 10 runs (407 atoms): 371 to 999 s each on 16 vCPUs (AMD EPYC, Intel Xeon)."]}